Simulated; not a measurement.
{"film": "amorphous Ga–Zn oxide (Ga:Zn = 2:1)", "defect": "one added H", "method": "Plane-wave PAW DFT in VASP 6.6.1, with the potentials In_d, Ga_d_GW, Zn, O and H, at 450 eV, in a periodic amorphous cell of about 72 metal atoms, made self-consistent at the one k-point (¼, ¼, ¼). Each run begins with a rough one in PBEsol, which in a charged cell gives a BRMIX warning, as it starts from neutral atoms. Every run is a single point at a structure that r²SCAN relaxed in our DFT code, in a cell that a learned potential had quenched. A defect's structure is a minimum from a search about one site. It needn't be the lowest there, nor its charge the stable one. The cell has one defect for about 100 O, and a uniform background cancels any charge. Its O are matched to the perfect film's by the least movement, which also names any vacant site, and a distance from the defect is from the nearest of that site and its H. r²SCAN and LAK are meta-GGAs, and HSE06 is a screened hybrid. A quadrupole coupling, as NMR sees it, is C_Q = eQV_zz/h, where V_zz is the largest principal value in size of the electric field gradient at the nucleus, with the atoms at rest and no spin. η is that tensor's asymmetry, from 0 to 1, and near 1 the sign of C_Q means little. Q is 2.85783 for ²H, −25.58 for ¹⁷O, 772 for ¹¹⁵In, 107 for ⁷¹Ga and 122 for ⁶⁷Zn, in mb (Pyykkö, Mol. Phys. 116, 1328, 2018), the last good to 8%. The cores are frozen, so their polarisation is left out. The atoms described are any H, any hydroxyl's O, the nearest metal to any H on metal and, where electrons are trapped, the nearby metal or pair of metals whose spheres gain most s electrons in r²SCAN. Beside an H, those must also match the metals that hold the electrons in our DFT code. If that leaves no O or no metal, the most changed one is added, which is that within 4 Å whose 1s level the defect moves most, up or down. In, Ga and Zn count as bonded to O within 2.65, 2.35 and 2.5 Å, and to H within 2.45, 2.2 and 2.25, and H to O within 1.3.", "film's_making": "The film is modelled by 8 cubic, periodic and stoichiometric cells of 168 atoms, with no surface and no hydrogen of their own. A learned potential cooled each from a melt, at 10 K/ps from 1,900 to 700 K, at no pressure. r²SCAN relaxed the cells to zero pressure, though a cube keeps a shear stress of about 1 GPa, and aged them: it put a vacancy (neutral, and +2) or a proton at each O, or a hydride beside each metal atom, relaxed, undid that and relaxed again, and kept any form that was over 0.04 eV lower with no O–O or metal–metal bond. A wider search can still find lower ones. A sputtered or ALD film isn't made so, and its structure may differ.", "known_errors": "Against PySCF's r²SCAN with all electrons in 11 small molecules, the gradients at In, Ga and Zn were on average 10 to 12% too small with the usual potentials, and 2 to 4% with semicore ones, which free the next s and p shells. With either they were about 4% too small at O, and 3% too large at H. In four cells of amorphous InGaZnO₄, semicore potentials raised In's by 10%, Ga's by 9% and Zn's by 4%. No value here is corrected for that. In five defects' cells with the usual potentials, a cutoff of 600 eV or four k-points moved an element's in r²SCAN by under 1% on average. No larger cell was tried, and no second code has repeated a film.", "lab_check": "Against seven measured couplings of Zn, Ga and O in crystalline oxides and hydroxides, r²SCAN's median miss was 20%, which misses our bar of 15%, LAK's 20% and HSE06's 18%. r²SCAN's were 20 to 26% too small at three Ga, 43% at the one Zn, and up to 17% too large at three O. With semicore potentials, which we tried afterwards, its median miss was 18%. We found none at In or H, or in a film.", "series": "Quadrupole couplings: added H atoms in amorphous Ga–Zn oxide (Ga:Zn = 2:1)", "cell": {"name": "cell 8, site 148", "atoms_with_no_defect": "Ga48 Zn24 O96", "side_Å": 12.94, "film's_density_g/cm³": 5.08}, "charge": "+1", "hydrogen_is": "a hydroxyl", "atoms_within_4_Å_of_the_defect_or_described_below,_by_their_numbers_in_this_cell,_xyz_in_Å": "H 168: 0.00 0.00 0.00; O 124: -0.14 -0.41 0.89; O 130: 0.70 0.94 -1.28; Zn 57: 1.47 -1.15 1.54; Ga 35: -1.83 -0.75 1.54; O 97: 2.26 -1.34 -0.37; Ga 16: 2.43 0.16 -1.38; Ga 31: 1.36 2.48 -0.11; O 94: -0.51 2.74 0.61; Ga 26: -0.55 1.06 -2.64; O 102: -1.18 -0.68 -2.83; O 116: -2.65 -1.77 0.27; O 96: -2.10 1.66 -1.76; O 157: -2.29 0.91 2.08; Zn 64: -2.55 -1.40 -1.60; Ga 40: -1.03 2.22 2.29; O 78: 3.08 1.61 -0.49; Ga 8: -2.01 3.03 -0.46; O 148: 2.04 2.58 1.62; O 81: 2.93 -0.23 2.37; O 109: -1.59 -1.55 3.18", "about_this_form": ["The film doesn't go back once this defect is undone, so its changes include a lasting rearrangement."], "nuclei": [{"nucleus": "²H of atom 168", "is": "a hydroxyl's H", "neighbours_(and_how_many_O_each_metal_has)": "nearest O at 0.987 and 1.74 Å; its O has Ga at 1.84 Å (4 O), Zn at 1.89 Å (4 O)", "C_Q_MHz": {"r²SCAN": 0.223, "LAK": 0.222, "HSE06": 0.223}, "η": {"r²SCAN": 0.11, "LAK": 0.11, "HSE06": 0.11}}, {"nucleus": "¹⁷O of atom 124", "is": "a hydroxyl's O", "neighbours_(and_how_many_O_each_metal_has)": "Ga at 1.84 Å (4 O), Zn at 1.89 Å (4 O); H at 0.987 Å", "from_the_defect_Å": 0.99, "in_the_perfect_film": "Zn at 1.85 Å (4 O), Ga at 1.86 Å (4 O), Ga at 1.88 Å (4 O)", "moved_from_there_Å": 0.37, "in_the_perfect_film_in_r²SCAN": {"C_Q_MHz": 4.55, "η": 0.31}, "C_Q_MHz": {"r²SCAN": 6.65, "LAK": 6.36, "HSE06": 6.82}, "η": {"r²SCAN": 0.74, "LAK": 0.84, "HSE06": 0.72}}, {"nucleus": "⁷¹Ga of atom 40", "is": "the most changed metal within 4 Å", "neighbours": "O at 1.83, 1.83, 1.85 and 1.89 Å; nearest metal Ga at 2.85 Å", "from_the_defect_Å": 3.35, "in_the_perfect_film": "O at 1.85, 1.88, 1.88 and 1.89 Å; nearest metal Ga at 2.72 Å", "moved_from_there_Å": 1.01, "in_the_perfect_film_in_r²SCAN": {"C_Q_MHz": 13.7, "η": 0.39}, "C_Q_MHz": {"r²SCAN": 16.4, "LAK": 16.4, "HSE06": 16.9}, "η": {"r²SCAN": 0.83, "LAK": 0.82, "HSE06": 0.84}}], "other_atoms_within_4_Å": {"columns": "the atom (and its neighbours), its distance from the defect in Å, C_Q in MHz in the perfect film in r²SCAN, the same here in r²SCAN, LAK and HSE06, and η here in r²SCAN", "rows": ["O 130 (Ga3) 1.74 6.07 4.17 3.92 4.32 0.36", "Zn 57 (4 O) 2.42 -26.7 -25.7 -25.7 -26.5 0.59", "Ga 35 (4 O) 2.51 -14.6 -13.9 -14.0 -14.5 0.77", "O 97 (Ga2Zn) 2.66 4.88 4.87 4.45 5.08 0.94", "Ga 16 (4 O) 2.80 12.5 17.5 17.5 18.2 0.49", "Ga 31 (5 O) 2.83 14.9 16.4 16.4 16.9 0.95", "O 94 (Ga3) 2.85 4.37 5.53 5.16 5.74 0.28", "Ga 26 (4 O) 2.90 17.8 16.1 16.1 16.7 0.87", "O 102 (Ga2Zn2) 3.15 4.03 4.00 3.72 4.16 0.91", "O 116 (Ga2Zn) 3.20 5.41 5.49 5.04 5.70 0.48", "O 96 (Ga3) 3.21 5.35 5.22 4.84 5.45 0.30", "O 157 (Ga2Zn) 3.23 4.46 5.00 4.64 5.20 0.61", "Zn 64 (4 O) 3.32 -20.0 -17.7 -17.8 -18.4 0.74", "O 78 (Ga2Zn) 3.51 2.57 2.19 2.03 2.30 0.59", "Ga 8 (4 O) 3.67 13.6 -11.7 -11.7 -12.3 0.59", "O 148 (Ga2Zn) 3.67 -4.60 -5.21 -4.94 -5.42 0.59", "O 81 (GaZn2) 3.78 -3.84 3.87 3.51 4.02 0.92", "O 109 (Ga3) 3.88 4.34 4.38 4.11 4.53 0.59"]}, "run_times": ["r²SCAN ground state, with core levels and field gradients, in VASP, 2 runs (168 to 169 atoms): 549 to 736 s each on 16 vCPUs (AMD EPYC, Intel Xeon).", "LAK ground state, with core levels and field gradients, in VASP (169 atoms): 638 s on 16 vCPUs (AMD EPYC).", "HSE06 ground state, with core levels and field gradients, in VASP (169 atoms): 2,947 s on 16 vCPUs (Intel Xeon)."]}